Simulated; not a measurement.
{"formula": "LiInMo3O8", "space_group": "P3m1", "property": "phonon spectrum", "method": {"name": "harmonic phonons by finite displacements in r²SCAN+U", "program": "Our DFT code for the forces and phonopy 4.13 for the interpolation, with our own scripts for the force constants and sums", "known_error": "In our tests of r²SCAN on insulators without moments, the highest optical frequency at Γ, without any longitudinal shift, was typically 1.3% from the measured one (91 crystals) and the entropy at 298 K 1.2% (62), with nine in ten within about 6 and 4%, but one soft polar mode was 30% too low."}, "notes": ["The force constants are from frozen waves at 4 distinct wavevectors, on a superlattice that is at least 10 Å across.", "The LO–TO splitting is from Born charges and ε∞ found by perturbation theory in our DFT code with r²SCAN+U.", "The optical frequencies at Γ are without the shift of the longitudinal modes.", "The sums over the modes are given whether or not the crystal survives to each temperature, and leave out anharmonicity and thermal expansion.", "An instability between the calculated wavevectors could be missed, as could a weak one to a uniform strain.", "The Debye temperature is that of a Debye spectrum with the same mean frequency, and can lie far from the usual one, which rests on the sound waves.", "The dispersion's lines are in the reciprocal axes of the conventional cell, and run from Γ up to the wave that doubles the primitive cell. A point with * is interpolated, which is least sure for the lowest branches, and can make a real mode imaginary. At ζ = 0 the longitudinal modes have their shift for that direction.", "The remaining notes are on the crystal's structure and ground state.", "In r²SCAN+U, our DFT code puts Mo₂O₃, of which our lists have no measured sample, 0.2 eV per Mo below a mixture of Mo and MoO₂, with the metal at its fitted energy. VASP, whose U acts on other orbitals, puts it 0.1 eV above. So the energy of a reaction in which trivalent Mo changes its valence is unsure by a few tenths of an eV per Mo, which can bear on the energy above the hull.", "A U works against bonds between atoms of Mo or W, and favours moments in their place. There are such bonds in this crystal, whose energy above the hull may therefore be much too high, unless the competing phases have them too.", "In our tests on oxides, the gap in r²SCAN with a U missed measured ones by 0.5 eV on average, and was about as often too wide as too narrow."], "structure": {"cell": {"a": 5.746, "c": 5.012}, "sites": [["Li", "1a", 0, 0, 0], ["In", "1b", "1/3", "2/3", 0.0326], ["Mo", "3d", 0.8131, 0.1869, 0.5546], ["O", "1a", 0, 0, 0.3607], ["O", "1c", "2/3", "1/3", 0.8363], ["O", "3d", 0.1585, 0.8415, 0.7795], ["O", "3d", 0.5004, 0.4996, 0.3175]], "relaxed_in": "r²SCAN+U (U = 2.7 eV on Mo)", "starting_structure": "a calculated one from the Materials Project"}, "values": {"has_imaginary_modes": false, "highest_frequency_cm-1": 843, "optical_frequencies_at_gamma_cm-1": [155, 159, 159, 196, 212, 212, 274, 274, 281, 281, 358, 358, 372, 393, 404, 422, 422, 436, 456, 456, 457, 470, 470, 485, 485, 513, 523, 523, 558, 558, 621, 708, 724, 724, 744, 791], "highest_longitudinal_frequency_at_gamma_cm-1": 843, "frequencies_at_zone_boundary_cm-1": {"A": [80, 80, 149, 149, 154, 160, 198, 198, 202, 269, 269, 293, 293, 346, 346, 356, 388, 407, 424, 424, 427, 455, 455, 471, 471, 482, 497, 497, 511, 516, 516, 564, 564, 634, 716, 716, 719, 760, 841], "L": [107, 109, 139, 146, 163, 184, 200, 208, 240, 263, 292, 303, 317, 325, 332, 358, 395, 405, 421, 424, 430, 439, 441, 453, 467, 469, 494, 509, 512, 528, 542, 549, 589, 623, 705, 713, 734, 768, 787], "M": [115, 123, 124, 137, 167, 196, 196, 214, 218, 263, 283, 301, 316, 324, 324, 374, 406, 407, 411, 422, 423, 437, 448, 458, 464, 469, 506, 512, 519, 528, 534, 572, 602, 613, 703, 715, 732, 762, 792]}, "dispersion_cm-1": {"(ζ, 0, 0)": {"ζ = 0": [0, 0, 0, 155, 159, 160, 196, 212, 219, 274, 281, 281, 291, 358, 368, 372, 393, 404, 422, 427, 436, 456, 457, 462, 470, 485, 485, 507, 513, 523, 547, 558, 604, 621, 708, 724, 744, 764, 791], "ζ = 1/4*": [63, 64, 121, 150, 170, 181, 189, 207, 207, 263, 280, 296, 312, 339, 351, 372, 398, 408, 416, 423, 433, 447, 447, 460, 468, 475, 495, 511, 521, 522, 548, 557, 604, 617, 705, 720, 737, 764, 790], "ζ = 1/2": [115, 123, 124, 137, 167, 196, 196, 214, 218, 263, 283, 301, 316, 324, 324, 374, 406, 407, 411, 422, 423, 437, 448, 458, 464, 469, 506, 512, 519, 528, 534, 572, 602, 613, 703, 715, 732, 762, 792]}, "(ζ, ζ, 0)": {"ζ = 0": [0, 0, 0, 155, 159, 160, 196, 212, 219, 274, 281, 281, 291, 358, 368, 372, 393, 404, 422, 427, 436, 456, 457, 462, 470, 485, 485, 507, 513, 523, 547, 558, 604, 621, 708, 724, 744, 764, 791], "ζ = 1/3*": [120, 134, 149, 151, 153, 183, 203, 209, 210, 277, 281, 287, 299, 341, 351, 363, 386, 411, 412, 418, 430, 438, 442, 452, 468, 473, 509, 517, 527, 534, 534, 573, 594, 600, 700, 719, 731, 758, 790], "ζ = 1/2": [115, 123, 124, 137, 167, 196, 196, 214, 218, 263, 283, 301, 316, 324, 324, 374, 406, 407, 411, 422, 423, 437, 448, 458, 464, 469, 506, 512, 519, 528, 534, 572, 602, 613, 703, 715, 732, 762, 792]}, "(0, 0, ζ)": {"ζ = 0": [0, 0, 0, 155, 159, 159, 212, 212, 230, 274, 274, 281, 281, 358, 358, 377, 393, 404, 422, 422, 437, 456, 456, 467, 470, 470, 485, 485, 522, 523, 523, 558, 558, 649, 713, 724, 724, 751, 843], "ζ = 1/4*": [55, 55, 101, 155, 155, 155, 206, 206, 222, 270, 270, 288, 288, 352, 352, 366, 390, 406, 423, 423, 434, 455, 455, 471, 471, 473, 490, 490, 517, 520, 520, 560, 560, 641, 717, 720, 720, 756, 842], "ζ = 1/2": [80, 80, 149, 149, 154, 160, 198, 198, 202, 269, 269, 293, 293, 346, 346, 356, 388, 407, 424, 424, 427, 455, 455, 471, 471, 482, 497, 497, 511, 516, 516, 564, 564, 634, 716, 716, 719, 760, 841]}}, "density_of_states": {"bin_width_cm-1": 50, "percent_of_modes": [0, 2, 7, 10, 5, 7, 9, 5, 15, 10, 11, 5, 3, 0, 8, 4, 1]}, "mean_frequency_cm-1": 412, "mean_frequency_by_element_cm-1": {"Li": 474, "In": 170, "Mo": 283, "O": 483}, "debye_temperature_of_the_mean_frequency_K": 790, "widest_gap_cm-1": 51, "branch_groups": [{"branches": 9, "range_cm-1": [0, 240], "kinetic_energy_percent": {"Mo": 50, "In": 31, "O": 18}}, {"branches": 7, "range_cm-1": [261, 377], "kinetic_energy_percent": {"O": 54, "Mo": 34}}, {"branches": 18, "range_cm-1": [386, 649], "kinetic_energy_percent": {"O": 81}}, {"branches": 5, "range_cm-1": [700, 843], "kinetic_energy_percent": {"O": 80, "Li": 14}}], "zero_point_energy_meV_per_atom": 76.6, "vibrational_free_energy_meV_per_atom": {"50 K": 77, "100 K": 76, "200 K": 70, "298 K": 57, "600 K": -15, "1000 K": -165}, "vibrational_entropy_J_per_K_mol_atoms": {"50 K": 0.6, "100 K": 2.8, "200 K": 9.1, "298 K": 15.3, "600 K": 29.7, "1000 K": 41.7}, "isochoric_heat_capacity_J_per_K_mol_atoms": {"50 K": 1.5, "100 K": 5.4, "200 K": 13.2, "298 K": 17.8, "600 K": 22.7, "1000 K": 24.1}, "isochoric_specific_heat_at_298_K_J_per_g_K": 0.431, "mean_on_site_force_constant_N_per_m": {"Li": 102, "In": 232, "Mo": 588, "O": 244}, "rms_displacement_along_one_axis_at_298_K_Å": {"Li": 0.097, "In": 0.059, "Mo": 0.052, "O": 0.069}, "rms_displacement_along_one_axis_at_0_K_Å": {"Li": 0.077, "In": 0.031, "Mo": 0.029, "O": 0.051}, "rms_displacement_by_axis_at_298_K_Å": {"Li": {"c": 0.077, "perpendicular to c": 0.106}, "In": {"c": 0.056, "perpendicular to c": 0.061}, "Mo": {"c": 0.055, "perpendicular to c": 0.05}, "O": {"c": 0.069, "perpendicular to c": 0.068}}}, "ground_state": {"method": "r²SCAN+U", "program": "our DFT code", "energy_above_hull_meV_per_atom": 72, "magnetic_order": "none"}, "notes_on_the_results": {"notes": ["The zone's boundary is listed only where a wave doubles the cell. The softest mode there has 73% of its kinetic energy on Mo and 24% on O, and moves the atoms mostly perpendicular to c."]}, "run_times": {"this_property": ["Our DFT code, r²SCAN+U single point (13 atoms, 6×6×6 k-mesh): 20 s on 4 vCPUs (AMD EPYC).", "Our DFT code, r²SCAN+U single point, 76 runs: from 7 s (13 atoms, 6×6×6 k-mesh) to 29 s (26 atoms, 108 k-points) on 16 vCPUs (AMD EPYC), summing to 25 min.", "Our DFT code, r²SCAN+U DFPT permittivity and Born charges with their ground state (13 atoms, 150 k-points, further k-points of its own for the field's response): 17 s on 16 vCPUs (AMD EPYC).", "phonopy, phonon spectrum and thermal properties from given force constants (13 atoms): 4 s on 4 vCPUs (AMD EPYC).", "phonopy, phonon density of states from given force constants (13 atoms): 3 s on 4 vCPUs (AMD EPYC).", "phonopy, phonon dispersion from given force constants (13 atoms): 2 s on 4 vCPUs (AMD EPYC).", "Together these used 6.8 vCPU-hours."]}}